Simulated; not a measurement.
{"formula": "NiSbAs", "space_group": "Pmn2_1", "property": "orbital make-up of the electronic states", "method": {"name": "r²SCAN, with Löwdin's projections of the states", "program": "our DFT code", "known_error": "In our tests on 61 crystals, our DFT code and VASP agreed within 0.05 eV on a centre and 1 point on a share nine times in ten, but another choice of orbitals often changes a share by 10 to 60% of itself, and typically moves a centre by 0.1 eV, or by 0.3 for an early metal's d and 0.7 for a metal's p."}, "notes": ["Our DFT code projects the states on free atoms' orbitals, made orthogonal by Löwdin's method, and our own script averages over energy, so counts and shares are approximate.", "A shell's centre is the mean energy of the middle 80% of its filled states, over all its element's atoms, and its marks are the means around their 10% and 90% points. Its count includes its share of the bonds, so a formally empty shell has one too.", "Energies are from the Fermi level, and states are counted down to −12 eV, or −17 for Sb 5s, Sb 5p, As 4s and As 4p. A shell may have gaps between its marks, so its centre is a mean and needn't be a level. Weight in a distant band can pull a mark far out, and the centre too.", "Densities of states are of both spins, and are converged to about 5%, except beside narrow peaks and in dips. Those at the Fermi level are averaged over about 0.1 eV, so beside a steep edge they take in its tail.", "The rest of the states lies in shells that aren't named, such as most elements' outer s, or in no orbital, as between the atoms. Most metals' empty p shells aren't projected on, so their neighbours' counts and shares take in part of that weight.", "These states are calculated without spin–orbit coupling, which would split Sb 5p."], "values": {"filled_shells": {"Ni 3d": {"electrons_per_atom": 8.8, "centre_eV": -2.67, "lower_mark_eV": -4.1, "upper_mark_eV": -1.6}, "Sb 5s": {"electrons_per_atom": 1.7, "centre_eV": -9.55, "lower_mark_eV": -12.4, "upper_mark_eV": -4.5}, "Sb 5p": {"electrons_per_atom": 3.2, "centre_eV": -3.65, "lower_mark_eV": -8.2, "upper_mark_eV": -1.1}, "As 4s": {"electrons_per_atom": 1.8, "centre_eV": -11.17, "lower_mark_eV": -13.0, "upper_mark_eV": -6.0}, "As 4p": {"electrons_per_atom": 3.6, "centre_eV": -3.56, "lower_mark_eV": -7.1, "upper_mark_eV": -1.1}}, "states_at_the_fermi_level_per_eV_per_atom": 0.43, "mean_states_per_eV_per_atom_in_ranges_from_the_fermi_level": {"−1.5 to 0 eV": 0.42, "−0.3 to 0 eV": 0.36, "0 to 0.3 eV": 0.4, "0 to 1.5 eV": 0.42}, "shares_at_the_fermi_level_percent": {"Ni 3d": 36, "As 4p": 26, "Sb 5p": 23, "Sb 5s": 6, "As 4s": 4, "the rest": 4}, "states_at_the_fermi_level_per_eV_per_atom_of_its_element": {"Ni 3d": 0.47, "Sb 5s": 0.078, "Sb 5p": 0.3, "As 4s": 0.056, "As 4p": 0.34}}, "structure": {"cell": {"a": 3.729, "b": 4.943, "c": 6.056}, "sites": [["Ni", "2a", 0, 0.2251, 0], ["Sb", "2a", 0, 0.4609, 0.3696], ["As", "2a", 0, 0.0344, 0.6411]], "relaxed_in": "r²SCAN", "starting_structure": "a calculated one, made by putting other elements into a structure from the Materials Project or the Crystallography Open Database and relaxing it with the learned potential PET-OMat"}, "ground_state": {"method": "r²SCAN", "program": "our DFT code", "energy_above_hull_meV_per_atom": 11, "magnetic_order": "none"}, "notes_on_the_results": {"notes": ["Within 1.5 eV of the Fermi level the density of states, per eV and atom and averaged over about 0.1 eV, is highest (0.87) at the lower end of that range. Within 1.5 eV of the Fermi level it is lowest (0.24) at −0.45 eV."]}, "run_times": {"this_property": ["Our DFT code, r²SCAN single point with density of states (6 atoms, 420 k-points, 2,574-point k-mesh for the density of states): 31 s on 16 vCPUs (AMD EPYC)."]}}